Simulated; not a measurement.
{"material": "amorphous Si₇₈Ca₂₂ oxide", "family": "silicate glasses and oxynitrides", "design": {"base": "Si", "second": "Ca", "second_percent": 22, "third": null, "third_percent": 0, "fourth": null, "fourth_percent": 0, "nitrogen": 0}, "nominal_atomic_percent": {"Ca": 7.91, "O": 64.03, "Si": 28.06}, "method": "One cell of this glass, which learned potentials quenched from the melt and DFT then relaxed. One cell's values scatter about the glass's. Springs kept the hot anions from pairing. So fast a quench leaves more disorder than a real glass has, and the composition may really crystallise or unmix. VASP then calculated the cells in r²SCAN+rVV10 at one k-point, without spin. A cell counts as relaxed if no force is over 0.15 eV/Å. A learned potential proposes how the ions follow a strain or a field, and directions in which it slides are pinned. That can leave one cell's modulus a fifth too high. The moduli are Voigt's averages, an upper bound. Neighbours are counted within 1.32 times the cation's usual distance to its three nearest anions, and their means are over the cations. The mean bond length averages each kind of bond's median. The formation energy is from the elements' crystals and molecules, whose runs had their own cutoff and k-meshes, with no correction. The electrons' responses are plain r²SCAN's. The spectrum is of independent electrons on a finer mesh, with the empty bands raised by HSE06's shift. Tauc's line is fitted where α is 30,000 to 200,000 per cm, and no gap is given where it ends well below the cells' lowest transitions. The index is at 633 nm, from ε∞ in a finite field, with that spectrum's dispersion.", "check_against_measurements": {"summary": "Against measurements on dense films and bulk glasses of oxides and oxynitrides, this method's mean error, and its root-mean-square error in a change, were: density 1% low and 5% (45 cases); Young's modulus 18% low and 21% (29 cases); index 1% high and 3% (34 cases); dielectric constant κ 3% low and 37% (76 cases); Tauc gap 13% low and 23% (31 cases, and 1 with no value). Over amorphous materials of all sorts, they were 1% high and 2% for 50 bond lengths, and 1% high and 13% for 53 coordination numbers. No formation energy or thermal conductivity was compared.", "properties": {"density": {"bar": "met", "least_change_taken_as_resolved": "12%"}, "Young's modulus": {"bar": "missed, with an error in a change of 21% (23% among films), against a bar of 11% and 64% for predicting no change", "least_change_taken_as_resolved": "26%"}, "refractive index": {"bar": "missed, with an error in a change of 4.1% among films, against a bar of 3.5% and 19% for predicting no change", "least_change_taken_as_resolved": "7%"}, "dielectric constant κ": {"bar": "missed, with an error in a change of 37% (45% among films), against a bar of 15% and 90% for predicting no change", "least_change_taken_as_resolved": "45%"}, "Tauc gap": {"bar": "missed, with an error in a change of 23%, against a bar of 9% and 39% for predicting no change", "least_change_taken_as_resolved": "26%"}, "mean bond length": {"bar": "missed, with an error in a change of 2.7% among films, against a bar of 2% and 22% for predicting no change", "least_change_taken_as_resolved": "4%"}, "mean coordination number": {"bar": "missed, with an error in a change of 13% (15% among films), against a bar of 10% and 69% for predicting no change", "least_change_taken_as_resolved": "17%"}}}, "atoms_in_the_cell": {"Ca": 8, "O": 64, "Si": 28}, "density_g_per_cm3": 2.52, "youngs_modulus_gpa": 72.446, "mean_coordination": 4.417, "mean_bond_length_angstrom": 1.841, "formation_energy_ev_per_atom": -3.063, "static_dielectric_constant": 5.623, "refractive_index": 1.547, "tauc_gap_ev": 7.008, "bulk_modulus_gpa": 47.319, "shear_modulus_gpa": 29.099, "electronic_dielectric_constant": 2.363, "hse06_gap_between_levels_at_gamma_ev": 6.122, "failures": [], "structure_from_the_learned_potential": {"cubic_cell_side_angstrom": 11.207, "positions_angstrom": {"Ca": [[8.978, 9.723, 7.537], [3.749, 7.173, 3.634], [10.96, 7.118, 10.442], [7.181, 7.733, 5.501], [8.142, 5.328, 8.162], [4.114, 9.935, 5.459], [8.683, 8.362, 1.504], [0.922, 10.952, 5.399]], "O": [[2.657, 10.689, 3.83], [3.348, 10.538, 1.083], [0.209, 7.745, 4.002], [1.797, 6.236, 2.344], [1.742, 3.133, 1.805], [7.63, 5.366, 5.98], [3.128, 0.666, 9.252], [10.056, 2.706, 5.525], [6.356, 3.073, 11.122], [5.614, 1.048, 7.346], [10.984, 6.28, 6.102], [5.961, 8.746, 1.395], [9.954, 0.11, 6.142], [2.05, 9.485, 8.628], [10.134, 5.882, 8.661], [8.82, 3.531, 11.122], [3.484, 4.609, 0.792], [7.049, 10.536, 8.874], [2.937, 5.062, 6.418], [9.728, 11.125, 2.426], [1.816, 6.456, 10.876], [0.285, 1.375, 3.827], [6.058, 5.251, 9.569], [10.659, 2.146, 1.487], [6.591, 9.911, 6.391], [0.987, 11.084, 1.776], [0.592, 8.836, 6.369], [6.337, 4.783, 3.669], [4.54, 10.008, 8.017], [8.306, 1.182, 4.231], [10.679, 8.899, 8.786], [7.732, 1.584, 1.716], [1.475, 3.103, 5.405], [2.629, 11.141, 6.702], [8.005, 1.773, 6.73], [7.518, 10.196, 2.935], [4.463, 3.058, 9.36], [5.144, 5.948, 5.556], [3.995, 1.909, 1.025], [0.725, 4.391, 7.606], [4.331, 6.591, 8.088], [5.325, 0.002, 2.432], [8.428, 4.794, 2.123], [3.94, 7.07, 1.292], [8.038, 9.84, 0.012], [2.216, 2.778, 10.463], [11.106, 3.942, 3.409], [6.906, 7.257, 8.075], [5.91, 3.322, 5.938], [5.299, 8.882, 3.877], [2.035, 8.689, 2.411], [2.586, 2.681, 7.705], [1.215, 7.019, 8.146], [7.701, 7.113, 3.307], [5.652, 0.094, 11.033], [7.986, 1.151, 10.385], [8.918, 6.328, 0.002], [10.824, 4.737, 0.927], [3.357, 7.697, 5.794], [6.309, 6.132, 1.334], [6.851, 3.199, 8.432], [10.878, 7.848, 1.433], [9.325, 8.327, 5.735], [5.423, 7.577, 10.354]], "Si": [[0.836, 8.61, 8.017], [8.236, 0.465, 2.795], [2.678, 6.058, 0.886], [5.989, 10.665, 7.654], [11.049, 0.826, 2.323], [0.13, 5.886, 7.647], [0.807, 7.599, 2.489], [1.968, 3.828, 6.774], [5.894, 3.652, 9.693], [3.041, 10.67, 8.163], [5.968, 9.725, 2.697], [3.067, 2.277, 9.177], [9.113, 1.366, 5.643], [5.688, 6.768, 8.971], [7.222, 5.738, 2.661], [5.44, 7.357, 0.737], [10.797, 7.776, 5.5], [6.326, 4.786, 5.305], [0.125, 2.86, 4.57], [0.19, 3.565, 1.854], [4.585, 0.384, 1.017], [6.552, 2.338, 7.067], [3.875, 6.39, 6.554], [2.917, 3.088, 0.699], [7.188, 10.921, 10.482], [9.188, 4.934, 0.688], [7.782, 2.334, 0.25], [2.308, 10.296, 2.323]]}}, "structure_relaxed_by_dft": {"cubic_cell_side_angstrom": 11.198, "positions_angstrom": {"Ca": [[8.974, 9.701, 7.531], [3.736, 7.169, 3.635], [10.947, 7.12, 10.434], [7.173, 7.733, 5.48], [8.134, 5.338, 8.162], [4.121, 9.949, 5.451], [8.664, 8.348, 1.502], [0.915, 10.926, 5.386]], "O": [[2.655, 10.672, 3.822], [3.358, 10.517, 1.076], [0.209, 7.737, 3.998], [1.796, 6.228, 2.34], [1.745, 3.15, 1.81], [7.626, 5.361, 5.982], [3.127, 0.662, 9.251], [10.059, 2.699, 5.538], [6.358, 3.085, 11.126], [5.605, 1.043, 7.356], [10.983, 6.262, 6.099], [5.959, 8.745, 1.398], [9.949, 0.092, 6.13], [2.05, 9.463, 8.635], [10.129, 5.878, 8.661], [8.82, 3.534, 11.101], [3.484, 4.614, 0.778], [7.048, 10.518, 8.868], [2.941, 5.065, 6.414], [9.729, 11.114, 2.429], [1.814, 6.464, 10.86], [0.286, 1.378, 3.824], [6.047, 5.259, 9.551], [10.654, 2.155, 1.483], [6.582, 9.904, 6.377], [0.997, 11.089, 1.763], [0.598, 8.816, 6.361], [6.32, 4.78, 3.669], [4.539, 9.99, 8.018], [8.307, 1.193, 4.232], [10.67, 8.873, 8.769], [7.734, 1.582, 1.713], [1.489, 3.104, 5.396], [2.613, 11.114, 6.702], [7.997, 1.758, 6.734], [7.517, 10.189, 2.947], [4.46, 3.056, 9.375], [5.144, 5.953, 5.56], [3.987, 1.907, 1.02], [0.732, 4.374, 7.606], [4.33, 6.611, 8.082], [5.325, 0.007, 2.43], [8.414, 4.781, 2.118], [3.933, 7.075, 1.292], [8.029, 9.836, 0.025], [2.203, 2.779, 10.455], [11.093, 3.947, 3.414], [6.913, 7.271, 8.071], [5.899, 3.318, 5.943], [5.291, 8.871, 3.878], [2.02, 8.681, 2.391], [2.607, 2.678, 7.695], [1.227, 7.0, 8.135], [7.682, 7.107, 3.298], [5.65, 0.1, 11.016], [7.978, 1.154, 10.372], [8.896, 6.333, 0.0], [10.813, 4.748, 0.932], [3.349, 7.707, 5.785], [6.297, 6.124, 1.326], [6.845, 3.197, 8.434], [10.855, 7.832, 1.429], [9.314, 8.308, 5.731], [5.417, 7.587, 10.346]], "Si": [[0.844, 8.59, 8.008], [8.237, 0.466, 2.798], [2.678, 6.061, 0.879], [5.985, 10.652, 7.651], [11.046, 0.831, 2.316], [0.136, 5.866, 7.645], [0.798, 7.587, 2.482], [1.979, 3.823, 6.769], [5.89, 3.659, 9.694], [3.037, 10.652, 8.166], [5.967, 9.72, 2.701], [3.066, 2.275, 9.175], [9.111, 1.36, 5.647], [5.688, 6.783, 8.963], [7.205, 5.726, 2.653], [5.434, 7.359, 0.736], [10.788, 7.757, 5.496], [6.317, 4.783, 5.307], [0.129, 2.863, 4.573], [0.19, 3.575, 1.859], [4.586, 0.385, 1.013], [6.547, 2.334, 7.071], [3.87, 6.398, 6.55], [2.913, 3.091, 0.696], [7.185, 10.915, 10.474], [9.178, 4.935, 0.683], [7.782, 2.336, 0.249], [2.308, 10.285, 2.309]]}}, "run_times": ["melt and quench on the learned potential PET-MAD-S 1.6 (with VASP's single points, to correct its pressure), 6 runs (100 atoms): 4,132 to 8,112 s each on 4 vCPUs (AMD EPYC, Intel Xeon).", "r²SCAN+rVV10 relaxation in VASP, 6 runs (100 atoms): 493 to 1,715 s each on 16 vCPUs (AMD EPYC, Intel Xeon).", "r²SCAN response to a field in VASP, 4 runs (100 atoms): 1,079 to 2,523 s each on 16 vCPUs (AMD EPYC, Intel Xeon).", "r²SCAN response to a field in VASP (again, by damped steps, as the Born charges had missed their sum rule), 3 runs (100 atoms): 2,355 to 3,127 s each on 16 vCPUs (AMD EPYC).", "r²SCAN+rVV10 force constants in VASP, 4 runs (100 atoms): 554 to 957 s each on 16 vCPUs (AMD EPYC).", "r²SCAN+rVV10 elastic constants in VASP, 6 runs (100 atoms): 883 to 1,369 s each on 16 vCPUs (AMD EPYC, Intel Xeon).", "HSE06 levels in VASP, 4 runs (100 atoms): 143 to 207 s each on 16 vCPUs (AMD EPYC, Intel Xeon).", "r²SCAN optical spectrum in VASP, 4 runs (100 atoms): 477 to 852 s each on 16 vCPUs (AMD EPYC)."]}